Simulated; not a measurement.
{"formula": "InTaO4", "space_group": "Pbcn", "property": "relaxed structure and formation energy", "method": {"name": "r²SCAN", "program": "dft", "known_error": "On oxides and halides in our tests, it missed measured formation enthalpies by 0.07 eV per atom and volumes by 1% on average. Its competing phases and elements may have used any of our builds. Put on one zero, their energies agreed within 0.13 meV per atom in nine of ten, but about one magnetic run in fifty ended in another state."}, "notes": ["A learned potential took the relaxation's first steps, and DFT finished it. No distortion of lower symmetry was looked for, except any that an order of spins or orbitals brings, so the crystal may be unstable against one.", "The values with spin–orbit coupling rest on a further run, with no atom moved. All the others leave it out.", "The hull is built from a list of measured and predicted phases of these elements, in the same method. Most of those were relaxed by a learned potential and then loosely by DFT, which in a few left the potential's cell as it was.", "In our tests the cohesive energies of 22 transition metals missed by 0.4 eV per atom on average, and a compound carries its elements' errors in proportion.", "A label such as O1 counts that element's sites, in the structure's order.", "The formation energy is relative to tetragonal In, bcc Ta and O₂ molecules.", "In a wide-gap oxide of Ti, V, Nb, Ta, Mo or W, the gap in r²SCAN is typically 0 to 15% below the measured edge of absorption, by our tests."], "values": {"formation_energy_eV_per_atom": -2.532, "energy_above_hull_meV_per_atom": 100, "cohesive_energy_eV_per_atom": 6.15, "band_gap_eV": 3.67, "gap_is_direct": false, "least_direct_gap_eV": 3.72, "density_g_per_cm3": 8.35, "volume_Å3_per_atom": 11.92, "magnetic_order": "none", "formation_energy_with_spin_orbit_eV_per_atom": -2.528, "band_gap_with_spin_orbit_eV": 3.66, "least_direct_gap_with_spin_orbit_eV": 3.7, "dimensions_of_bonding": 3, "is_polar": false, "nearest_neighbours_Å": {"Ta–O": 1.91, "In–O": 2.11}, "neighbours": {"In": "6 O (2 at 2.11, 2 at 2.15 and 2 at 2.20 Å) [InO₆ octahedron, angles 79 to 99°]", "Ta": "6 O (2 at 1.91, 2 at 2.01 and 2 at 2.12 Å) [TaO₆ octahedron, uneven bonds, angles 81 to 98°]", "O1": "2 Ta at 2.01 and 2.12 Å and 1 In at 2.15 Å", "O2": "1 Ta at 1.91 Å and 2 In at 2.11 and 2.20 Å"}, "shortest_distances_of_other_pairs_Å": {"In–In": 3.08, "In–Ta": 3.15, "Ta–Ta": 3.88}, "lowest_mixture_of_other_formulas": [{"formula": "Ta2O5", "space_group": "C2/c", "share_of_atoms": 0.583, "formation_energy_eV_per_atom": -3.09, "structure_is_by_analogy": true}, {"formula": "In2O3", "space_group": "Ia-3", "share_of_atoms": 0.417, "formation_energy_eV_per_atom": -1.851, "structure_is_from": "the Materials Project"}], "energy_above_that_mixture_meV_per_atom": 42}, "measured": ["Measured on TaInO4 (P2/c): volume 11.98 Å³/atom (diffraction)."], "structure": {"cell": {"a": 4.559, "b": 12.374, "c": 5.072}, "sites": [["In", "4c", 0, 0.0704, 0.25], ["Ta", "4c", 0, 0.3246, 0.25], ["O", "8d", 0.2377, 0.1995, 0.0624], ["O", "8d", 0.2438, 0.4335, 0.097]], "relaxed_in": "r²SCAN", "before_relaxation": {"source": "a guess, made by putting other elements into another crystal's structure, and relaxing or resizing it with learned potentials", "space_group": "Pbcn", "cell": {"a": 4.56, "b": 12.36, "c": 5.057}, "sites": [["In", "4c", 0, 0.0701, 0.25], ["Ta", "4c", 0, 0.3246, 0.25], ["O", "8d", 0.2368, 0.1992, 0.0626], ["O", "8d", 0.2437, 0.4336, 0.0968]]}}, "notes_on_the_results": {"notes": ["Through its 6 O, In shares edges with 2 In and 1 Ta, and corners with 6 Ta. Through its 6 O, Ta shares an edge with 1 In, and corners with 6 In and 4 Ta (Ta–O–Ta 140°).", "The crystal lies 100 meV per atom above another structure of this formula, a measured one (COD 4329321) in space group P2/c. That structure has a formation energy of −2.632 eV per atom and 12.1 Å³ per atom, and is listed with 12 atoms in its primitive cell. On its own mesh of k-points, that structure's gap is 4.3 eV in r²SCAN.", "The relaxed crystal is itself among the listed phases, one built by analogy with a form of AlTaO₄.", "No moments survive from a start with parallel spins.", "The band gap is indirect, from a point near k = (0.32, 0, 0) to Γ. The least direct gap lies at Γ. Here k is in the reciprocal axes of the conventional cell."]}, "run_times": {"relaxation_and_ground_state": ["The learned potential PET-MAD, first guess at the structure, which DFT may not use (24 atoms): 17 s on 4 vCPUs (AMD EPYC).", "r²SCAN single point, 3 runs (24 atoms): from 9 s (24 k-points) to 24 s (128 k-points) on 4 vCPUs (AMD EPYC), summing to 54 s.", "r²SCAN relaxation (24 atoms, 40 k-points, 5 steps): 9 s on 16 vCPUs (AMD EPYC).", "r²SCAN single point with band energies (24 atoms, 32 k-points, bands at 66 k-points): 11 s on 16 vCPUs (AMD EPYC).", "r²SCAN single point with band energies (24 atoms, 32 k-points, bands at 12 k-points): 13 s on 4 vCPUs (AMD EPYC).", "r²SCAN+SOC single point with band energies (24 atoms, 24 k-points, bands at 13 k-points): 15 s on 16 vCPUs (AMD EPYC).", "Together these used 15 vCPU-minutes."]}}